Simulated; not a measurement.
{"formula": "BaCaSiO4", "space_group": "P2_1/m", "property": "elastic stiffness", "method": {"name": "r²SCAN, from the stresses under strains of about 1% with the atoms relaxed, at 0 K", "program": "dft", "known_error": "In our tests of r²SCAN on semiconductors and insulators without moments, the bulk modulus was typically 6% from the measured one (167 crystals), and the shear modulus 4%, mostly too high (57)."}, "notes": ["The constants are the independent ones, in Voigt's notation, with x along a and y in the plane of a and b.", "The first three moduli are a polycrystal's, as Hill's means of Reuss's and Voigt's bounds, and they give the sound speeds and the Debye temperature. The hydrostatic bulk modulus is a single crystal's, in the limit of zero pressure. The minimum conductivity is Cahill's estimate of what vibrations alone would carry in the same solid fully disordered, at high temperature, and isn't the crystal's.", "An elastically stable crystal can still have unstable vibrations.", "The remaining notes are on the crystal's structure and ground state.", "The gap in r²SCAN is typically 20 to 30% too narrow, by our tests."], "caution": "Some of these results are doubtful; see the notes after them.", "values": {"bulk_modulus_GPa": 68.2, "shear_modulus_GPa": 25.9, "young_modulus_GPa": 69.1, "poisson_ratio": 0.33, "elastically_stable": true, "elastic_constants_GPa": {"C11": 120, "C12": 32.2, "C13": 59.2, "C22": 104, "C23": 42.6, "C33": 170, "C44": 25.8, "C55": 42.0, "C66": 8.8, "C15": -32.1, "C25": -4.3, "C35": -0.4, "C46": -5.3}, "density_g_per_cm3": 4.23, "hydrostatic_bulk_modulus_GPa": 62.9, "bulk_modulus_bounds_GPa": [62.9, 73.6], "shear_modulus_bounds_GPa": [19.2, 32.7], "universal_anisotropy_index": 3.7, "bulk_over_shear_modulus": 2.63, "young_moduli_along_x_y_z_GPa": [73.0, 90.2, 128], "linear_compressibilities_along_x_y_z_per_TPa": [7.39, 6.94, 1.58], "longitudinal_sound_speed_km_per_s": 4.93, "transverse_sound_speed_km_per_s": 2.48, "mean_sound_speed_km_per_s": 2.78, "debye_temperature_K": 335, "minimum_lattice_thermal_conductivity_W_per_m_K": 0.9}, "structure": {"cell": {"a": 5.509, "b": 5.715, "c": 7.1, "beta": 108.7}, "sites": [["Ba", "2e", 0.1985, 0.25, 0.4242], ["Ca", "2e", 0.2996, 0.25, 0.9666], ["Si", "2e", 0.7393, 0.25, 0.8214], ["O", "2e", 0.9181, 0.25, 0.0525], ["O", "2e", 0.9212, 0.25, 0.6783], ["O", "4f", 0.4549, 0.5241, 0.2231]], "relaxed_in": "r²SCAN", "starting_structure": "a calculated one from the Alexandria database"}, "ground_state": {"method": "r²SCAN", "program": "dft", "energy_above_hull_meV_per_atom": 50, "magnetic_order": "none"}, "notes_on_the_results": {"notes": ["The crystal is so anisotropic that its polycrystal's shear modulus, and what follows from that, is only a rough guide."]}, "run_times": {"this_property": ["r²SCAN relaxation in a fixed cell for the elastic constants, 9 runs (14 atoms, 90 k-points): from 7 s (3 steps) to 14 s (5 steps) on 16 vCPUs (AMD EPYC), summing to 1.8 min."]}}